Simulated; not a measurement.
{"formula": "Sr5Ca4Mg", "space_group": "P4/mmm", "property": "Bader charges", "method": {"name": "r²SCAN, with Bader's analysis of the density", "program": "our DFT code", "known_error": "In our tests on over 100 crystals, our DFT code's and VASP's mean charges of an element differed by 0.01 e in the median, and by about 0.3 e at most, in perchlorates, where our DFT code's match a calculation with all the electrons."}, "notes": ["Sites are numbered by element in the order of the structure's list, and are given only where an element's atoms differ by 0.05 e or more.", "A Bader charge is not an oxidation state: in a salt it's usually smaller, and in an alloy it also counts how the atoms share the space.", "Our own script averages the atoms' charges, and gives any maximum of the density on a bond between two like atoms of a non-metal or metalloid to those atoms.", "Electrons between the atoms, as in an electride, count as an atom's unless the density has a maximum there."], "caution": "The crystal's structure or ground state is in some doubt; see the notes after the results.", "structure": {"cell": {"a": 4.193, "c": 26.887}, "sites": [["Sr", "1a", 0, 0, 0], ["Sr", "2g", 0, 0, 0.2116], ["Sr", "2g", 0, 0, 0.4232], ["Ca", "2h", 0.5, 0.5, 0.1058], ["Ca", "2h", 0.5, 0.5, 0.3173], ["Mg", "1d", 0.5, 0.5, 0.5]], "relaxed_in": "r²SCAN", "starting_structure": "a calculated one from the Alexandria database"}, "values": {"mean_charges_e": {"Sr": 0.9, "Ca": -0.73, "Mg": -1.55}, "charges_of_unlike_sites_e": {"Sr1": 0.8, "Sr2": 0.82, "Sr3": 1.03, "Ca1": -0.79, "Ca2": -0.68}, "mean_basin_volumes_Å3": {"Sr": 32.8, "Ca": 63.3, "Mg": 55.7}}, "ground_state": {"method": "r²SCAN", "program": "our DFT code", "energy_above_hull_meV_per_atom": 36, "magnetic_order": "ferromagnetic", "kind_of_order_is_decided_in_this_method": false}, "notes_on_the_results": {"notes": ["The remaining notes are on the crystal's structure and ground state.", "The magnetic order is undecided, since no order with opposed spins was tried. DFT often gives a metal weak moments that the real one lacks, so this one's may not be real."]}, "run_times": {"this_property": ["Our DFT code, r²SCAN single point with Bader charges (10 atoms, 196 k-points, spin-polarised): 39 s on 16 vCPUs (AMD EPYC)."]}}